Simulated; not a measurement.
{"property": "XPS core-level shifts at a defect", "host": "β-Ga₂O₃", "formula": "Ga2O3", "space_group": "C2/m", "defect": "Mg on a site of Ga next to an interstitial Ga", "symbol": "Mg_Ga–Ga_i(+2)", "charge": 2, "series": ["Core-level shifts of Mg in β-Ga₂O₃", "Core-level shifts of the host's atoms around a guest on a site of Ga next to an interstitial Ga in β-Ga₂O₃"], "method": "Every value is calculated by DFT, and not measured, in the plane-wave PAW program VASP 6.6.1. The cell has 170 sites, on a lattice from r²SCAN in our DFT code, with one mean-value k-point, a cutoff of 410 eV, a finer grid for the density than usual and the PAW files Ga_d_GW, Mg_GW and O. The start is the lowest state of this charge in an earlier search of many sites, shapes and spins, in r²SCAN and HSE06. Its relaxation is in the meta-GGA r²SCAN, as a closed shell. That state's bonds, charges and core levels are used to choose at most three atoms, within 5.5 Å of the defect. On that structure, r²SCAN, the screened hybrid HSE06 and the GGA PBEsol give each one's binding energy as the difference of two total energies (ΔSCF), without and with a whole core hole. Its electron leaves the cell, the valence electrons relax, and the atoms and the other core electrons are held. The hole has no spin, and there is no spin–orbit coupling. Such an energy holds a constant of the PAW file, so only its shift is given, from a reference in the same supercell. Our own code aligns each cell with the perfect one by its far atoms' core levels, and takes out the potential of a charged defect's images, as Kumagai and Oba's point charges (Phys. Rev. B 89, 195205) in the crystal's calculated static permittivity. Bader charges are from critic2, with the smooth valence density summed in the whole density's basins, so they can differ from all-electron ones. The warm-ups start from neutral atoms' density, which in a charged cell draws a harmless warning from VASP's mixer (BRMIX).", "definitions": "A positive shift is to a higher binding energy. It's that between two peaks of one sample, with one Fermi level, in the limit of few defects. A defect that moves the Fermi level also moves all the peaks together, which isn't counted. A charged defect's own potential is counted, with no screening by free carriers or by a nearby defect of the other sign. The initial-state part is from the Kohn–Sham core level in the ground state, and the screening part is the rest, which is negative where the electrons screen the hole better than at the reference. The final state is the one that an SCF with a closed shell reached, and there are no satellites, widths or intensities. Few atoms lie beside a dilute defect, so a shift doesn't show that its peak could be seen. A small v is a vacancy.", "lab_check": "This method missed its lab check, whose mark was a mean miss of 25%. On 36 shifts of a host's atom with one or two known bonds changed, r²SCAN's mean miss was 0.63 eV, or 56% of the measured shifts' mean size (59% in HSE06 and 52% in PBEsol). Of the 34 that were measured at 0.3 eV or more, it gave 33 the right sign and 1 almost no shift, but it gave the smaller shift of Si–H in silicon the wrong sign. All are lines of O, C, Si, Ge or As, so no metal's line was checked, and none was measured at a lone defect in a bulk crystal. They are of the same bond at a surface, at an interface or in a film, where its strain, screening and charge differ. Our shift was too large in 13 of the 14 where our defect was charged (mostly O–H), and too small in 15 of the 22 where it was neutral. On 6 shifts between two forms of a guest, mostly in heavily doped or implanted samples, r²SCAN's mean miss was 2.55 eV (89%), with every sign right. Most of that miss is from two shifts in SiO₂ between forms of opposite charge, which it made about 2.5 times too large.", "known_error": "In our tests in r²SCAN, a cell about twice as large moved 35 shifts at 16 charged defects by a mean 0.02 eV (1.5% of their mean size) and at most 0.08, and 12 shifts at 6 neutral ones by a mean 0.04 eV (6%) and at most 0.15, at a deep defect in silicon. A cutoff of 600 eV with harder PAW files for the light elements moved 20 shifts by a mean 0.01 eV (0.7%). Like atoms' core levels in the perfect cells differ by up to 0.04 eV, and mostly by under 0.01, so a shift of under 0.1 eV means little. Searching 61 defects again, with three times the random moves, found a lower state at 7 of their 183 stable charges (4%).", "notes": ["In our test on one pair of gas molecules, the frozen core of this PAW file for Mg made the Mg 2p shift 13% larger than all-electron ΔSCF's in PySCF."], "lines": [{"line": "Mg 2p", "atom": "Mg3", "which": "the defect's own Mg", "neighbours_in_r²SCAN": "6 O at 1.85 to 2.46 Å and 1 Ga at 2.55 Å", "Bader_charge_in_r²SCAN_e": 1.67, "against": "the line of Mg_Ga(-1) in the same crystal", "shift_eV": {"r²SCAN": 1.9, "HSE06": 1.94, "PBEsol": 1.82}, "agreement_between_methods": "The three methods agree on the sign. They span 0.12 eV, or 6% of their mean size.", "parts_in_r²SCAN_eV": {"initial_state": 1.95, "screening": -0.05}, "alignment_and_images_included_in_r²SCAN_eV": 0.96, "reference_sites_in_r²SCAN": [{"neighbours": "6 O at 1.99 to 2.14 Å", "Bader_charge_e": 1.69}]}, {"line": "Ga 2p", "atom": "Ga1", "which": "part of the defect itself, on no site of Ga's own or sharing one", "neighbours_in_r²SCAN": "4 O at 1.76 to 1.89 Å and 1 Mg at 2.55 Å", "Bader_charge_in_r²SCAN_e": 1.83, "against": "the mean line of Ga's sites in the perfect crystal", "shift_eV": {"r²SCAN": 1.32, "HSE06": 1.34, "PBEsol": 1.28}, "agreement_between_methods": "The three methods agree on the sign. They span 0.06 eV, or 5% of their mean size.", "parts_in_r²SCAN_eV": {"initial_state": 1.48, "screening": -0.16}, "alignment_and_images_included_in_r²SCAN_eV": 0.65, "reference_sites_in_r²SCAN": [{"share": 0.5, "neighbours": "4 O at 1.84 to 1.87 Å", "Bader_charge_e": 1.91, "shift_from_the_mean_eV": 0.04}, {"share": 0.5, "neighbours": "6 O at 1.94 to 2.08 Å", "Bader_charge_e": 2.0, "shift_from_the_mean_eV": -0.04}]}, {"line": "O 1s", "atom": "O12", "which": "the O whose bonds the defect changes most, or one of several such, which is on or near a site of its own, 2.0 Å from the nearest part of the defect", "neighbours_in_r²SCAN": "3 Ga at 1.88 to 2.03 Å and 1 Mg at 1.98 Å", "Bader_charge_in_r²SCAN_e": -1.36, "against": "the line of O on the same kind of site in the perfect crystal", "shift_eV": {"r²SCAN": 0.74, "HSE06": 0.75, "PBEsol": 0.71}, "shift_from_the_mean_line_of_all_its_sites_eV": {"r²SCAN": 0.84, "HSE06": 0.85, "PBEsol": 0.82}, "agreement_between_methods": "The three methods agree on the sign. They span 0.04 eV, or 5% of their mean size.", "parts_in_r²SCAN_eV": {"initial_state": 0.54, "screening": 0.2}, "alignment_and_images_included_in_r²SCAN_eV": 0.62, "reference_sites_in_r²SCAN": [{"is_this_atom's": true, "share": 0.33, "neighbours": "4 Ga at 1.87 to 2.08 Å", "Bader_charge_e": -1.31, "shift_from_the_mean_eV": 0.1}, {"share": 0.33, "neighbours": "3 Ga at 1.84 to 1.94 Å", "Bader_charge_e": -1.3, "shift_from_the_mean_eV": 0.12}, {"share": 0.33, "neighbours": "3 Ga at 1.84 to 1.94 Å", "Bader_charge_e": -1.3, "shift_from_the_mean_eV": -0.22}]}], "structure_in_r²SCAN": {"shape": "One Ga lies between the sites, with 4 O at 1.76 to 1.89 Å and 1 Mg at 2.55 Å. One Ga lies between the sites, with 6 O at 1.84 to 2.26 Å and 1 Ga at 2.55 Å. One Mg lies 0.54 Å from a 6-fold site of Ga, with 6 O at 1.85 to 2.46 Å and 1 Ga at 2.55 Å. A 4-fold site of Ga is empty, 1.68 Å from the Ga, 1.38 Å from the Ga and 3.78 Å from the Mg. The empty site of Ga is of kind 1 of 2, which has 4 O at 1.84 to 1.87 Å in the perfect crystal. The site of Ga that holds Mg is of kind 2 of 2, which has 6 O at 1.94 to 2.07 Å in the perfect crystal.", "largest_force_eV_per_Å": 0.03, "triplet_above_the_closed_shell_at_this_structure_and_k_point_eV": 3.53, "nearest_and_most_shifted_atoms": {"columns": "atom, x, y and z (Å from the defect's middle), Bader charge (e), and initial-state shift (eV; Ga 2p, Mg 2p and O 1s) from its own site in the perfect crystal, or for one of the defect's own atoms from its reference", "rows": ["Ga1 -0.443 0.009 -0.952 +1.83 +1.48", "Ga2 1.816 0.006 0.816 +1.94 +1.22", "Mg3 -2.519 -0.011 0.529 +1.67 +1.95", "O4 0.758 0.004 -2.241 -1.27 +0.96", "O5 -0.082 0.001 0.885 -1.33 +1.36", "O6 2.232 1.519 -0.137 -1.29 +0.54", "O7 2.224 -1.510 -0.137 -1.29 +0.53", "O8 -4.214 0.002 -0.222 -1.37 -0.21", "O9 -1.689 1.418 -0.995 -1.33 +1.38", "O10 -1.686 -1.409 -0.977 -1.33 +1.41", "O11 -2.268 1.580 1.673 -1.36 +0.53", "O12 -2.265 -1.592 1.692 -1.36 +0.54", "O13 3.740 0.002 1.602 -1.33 +0.85", "O14 1.599 1.391 2.567 -1.31 +1.19", "O15 1.603 -1.401 2.570 -1.31 +1.18", "Ga16 2.729 -0.004 3.191 +1.87 +1.21"]}, "references": {"Mg_Ga(-1)": "One Mg lies on a 6-fold site of Ga, with 6 O at 1.99 to 2.14 Å. The site of Ga that holds Mg is of kind 2 of 2, which has 6 O at 1.94 to 2.07 Å in the perfect crystal."}, "primitive_cell_Å": ["0.0000 3.0398 0.0000", "-1.3888 0.0000 5.6410", "6.1283 -1.5199 0.0022"], "supercell_matrix": [[-2, -2, -1], [-4, 1, 0], [1, -1, -2]], "nearest_image_Å": 12.6}, "run_times": ["r²SCAN relaxation in VASP, with core levels and a triplet's single point, 2 runs (170 to 171 atoms): 1,796 to 1,881 s each on 16 vCPUs (AMD EPYC, Intel Xeon).", "r²SCAN relaxation of the perfect cell in VASP, with core levels (170 atoms): 1,010 s on 16 vCPUs (AMD EPYC).", "r²SCAN single point in VASP, and its Bader charges in critic2, 3 runs (170 to 171 atoms): 614 to 828 s each on 16 vCPUs (AMD EPYC).", "r²SCAN single points without a core hole and with each, in VASP, from a semilocal warm-up, 4 runs (170 to 171 atoms): 1,488 to 2,215 s each on 16 vCPUs (AMD EPYC, Intel Xeon).", "HSE06 single point without a core hole, in VASP, from a semilocal warm-up, 3 runs (170 to 171 atoms): 2,312 to 3,511 s each on 16 vCPUs (AMD EPYC, Intel Xeon).", "HSE06 single point with a core hole, in VASP, from a semilocal warm-up, 9 runs (170 to 171 atoms): 2,048 to 3,410 s each on 16 vCPUs (AMD EPYC, Intel Xeon).", "PBEsol single points without a core hole and with each, in VASP, from a semilocal warm-up, 4 runs (170 to 171 atoms): 679 to 1,171 s each on 16 vCPUs (AMD EPYC, Intel Xeon).", "PBEsol single point without a core hole, in VASP, from a semilocal warm-up (170 atoms): 371 s on 16 vCPUs (AMD EPYC)."]}